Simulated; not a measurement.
{"formula": "Sr4SbNTe", "space_group": "Cmcm", "property": "Bader charges", "method": {"name": "r²SCAN+rVV10, with Bader's analysis of the density", "program": "our DFT code", "known_error": "In our tests on over 100 crystals, our DFT code's and VASP's mean charges of an element differed by 0.01 e in the median, and by about 0.3 e at most, in perchlorates, where our DFT code's match a calculation with all the electrons."}, "notes": ["Sites are numbered by element in the order of the structure's list, and are given only where an element's atoms differ by 0.05 e or more.", "A Bader charge is not an oxidation state: in a salt it's usually smaller, and in an alloy it also counts how the atoms share the space.", "Our own script averages the atoms' charges, and gives any maximum of the density on a bond between two like atoms of a non-metal or metalloid to those atoms.", "The values leave out spin–orbit coupling.", "The remaining notes are on the crystal's structure and ground state.", "Without spin–orbit coupling, a narrow gap in r²SCAN+rVV10 of a compound of Sb, Te, Hg or Tl can be too wide as well as too narrow."], "structure": {"cell": {"a": 7.178, "b": 16.815, "c": 7.179}, "sites": [["Sr", "4c", 0, 0.0883, 0.25], ["Sr", "4c", 0, 0.4061, 0.25], ["Sr", "8d", 0.25, 0.25, 0], ["Sb", "4c", 0, 0.89, 0.25], ["N", "4c", 0, 0.253, 0.25], ["Te", "4c", 0, 0.6083, 0.25]], "relaxed_in": "r²SCAN+rVV10", "starting_structure": "a calculated one from the Alexandria database"}, "values": {"mean_charges_e": {"Sr": 1.4, "Sb": -2.05, "N": -2.01, "Te": -1.55}, "charges_of_unlike_sites_e": {"Sr1": 1.44, "Sr2": 1.43, "Sr3": 1.37}, "mean_basin_volumes_Å3": {"Sr": 20.5, "Sb": 59.6, "N": 20.1, "Te": 54.9}}, "ground_state": {"method": "r²SCAN+rVV10", "program": "our DFT code", "energy_above_hull_meV_per_atom": 26, "magnetic_order": "none"}, "run_times": {"this_property": ["Our DFT code, r²SCAN+rVV10 single point with Bader charges (14 atoms, 120 k-points): 14 s on 16 vCPUs (AMD EPYC)."]}}